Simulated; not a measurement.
{"subject": "Diffusion of one Rh adatom at an A step (with a square microfacet) of Cu(111)", "series": ["Adatoms at an A step (with a square microfacet) of Cu(111), in which the adatom changes", "Rh adatoms at an A step (with a square microfacet) of metals' close-packed faces, in which the substrate's metal changes"], "substrate": "The cell has Cu₈₀ and one adatom, in 10.07 × 10.38 Å at 90°, and is 23.7 Å high. It was cut from the fcc crystal (a = 3.561 Å in r²SCAN+rVV10), with close-packed rows along x, and its lowest 40 atoms are held. The slab is the vicinal (3 2 2) face, whose straight steps have no kinks and lie only four or five rows apart. The clean slab was relaxed in each semilocal method, also from one random shake, which found nothing lower by over 0.02 eV. No other reconstruction was tried, whatever the real face does.", "method": {"r²SCAN+rVV10": "Plane-wave PAW in the DFT code, with a cutoff of 450 eV (the middle of a smooth one), 3 × 3 k-points centred on Γ, Gaussian smearing of 0.15 eV extrapolated to zero, and a dipole correction. Spin is collinear, with a free moment. Each site and saddle is converged to 0.03 eV/Å on DFT's own forces, and each saddle's DFT curvature along its path is negative or nearly zero, unless a doubt says otherwise. Forces had an SCF tolerance of 1e-6 eV an atom, which is looser than the default. Each energy had the default, and the program's search for lower electronic states.", "PBEsol": "Converged in the same way at its own lattice constant (+0.1%), with a cutoff of 420 eV. Its points began at r²SCAN+rVV10's, and it had no search of its own for other sites or paths.", "RPBE": "Converged in the same way at its own lattice constant (+3.2%), with a cutoff of 420 eV. Its points began at r²SCAN+rVV10's, and it had no search of its own for other sites or paths.", "search": "The learned potential PET-MAD-S v1.6.0, corrected to this case's 36 r²SCAN+rVV10 points, proposed the structures. From 18 unlike places it found 4 sites and traced 4 paths between sites, and 3 exchanges with one surface atom, of which DFT followed the lowest if it came within about 0.6 eV of the hops. Every energy here is DFT's, but which sites a saddle joins, and the stability of each point in other directions, rest on that corrected potential.", "left_out": "The energies have no zero-point or thermal part, and no spin–orbit coupling. The cell is neutral, and the surface has no defects but those named."}, "known_errors": ["Against 5 measured barriers along steps, r²SCAN+rVV10's median error is 35% (0.27 eV), and against 10 measured Ehrlich–Schwoebel barriers it is 0.15 eV (120% of their mean size), with 0.68 eV the worst. PBEsol's are 39% and 136%, and RPBE's 30% and 98%. Always guessing the median measured value would err by 18% and 0.05 eV (44%), so both miss our marks. It was noticed afterwards that one measured descent probably counts from a trap at the step's brink. Counted so, r²SCAN+rVV10's median error falls to 0.10 eV (85%), which still misses. Real steps have kinks, at which descent can be easier. On flat faces, mostly of metals, r²SCAN+rVV10's barriers have a median error of 26% against 87 measurements, which misses our mark of 20%.", "Against 26 measured adsorption energies of metal atoms, nearly all on metals, r²SCAN+rVV10's median error is 26% (0.53 eV; always guessing the measured median gives 15%), and it binds too strongly in 21. That misses our mark of 10%.", "A harder search from other starts, begun on another potential, was made for 7 random cases of this sort (1 slower one had not ended, and may do worse). It changed none of 27 barriers by over 0.03 eV, and 1 more had a value in only one of the searches. Rearranged structures are only met by chance, and it met one over 0.1 eV below the usual search's lowest in none of those cases.", "In 4 random cases at steps, one more layer with a finer k-mesh and more vacuum changed barriers by a mean of 0.02 eV (4% of their mean size) and at most 0.05 eV, and adsorption energies by a mean of 0.01 eV (1% or less of their mean size) and at most 0.01 eV. It changed one case's Ehrlich–Schwoebel barriers by more, from +0.09 to -0.06 eV by a hop, and from -0.07 to -0.16 by exchange. Wider terraces weren't tried. "], "meanings": "An adsorption energy is from the clean slab and the free atom, and is negative where the atom binds. The terrace's hop runs along the step, between the first and second rows behind the edge's own, though here its highest saddle lies between the second and the third in r²SCAN+rVV10, PBEsol and RPBE. A barrier for descending counts from the lowest site at the brink, or from the terrace's if the brink has none. An Ehrlich–Schwoebel barrier is the descent's saddle less that of the terrace's hop. In an exchange the adatom takes the place of an atom of the edge, and pushes it out to the step's foot. Exchange on the terrace and along the foot isn't covered, though on some (100) faces it is the terrace's easier move.", "doubts": ["Some of these results are doubtful; see the notes after them."], "energies_eV": {"barrier for hopping on the terrace": {"r²SCAN+rVV10": 0.067, "PBEsol": 0.098, "RPBE": 0.092}, "barrier for hopping along the step's foot": {"r²SCAN+rVV10": 0.507, "PBEsol": 0.513, "RPBE": 0.465}, "barrier for descending by a hop": {"r²SCAN+rVV10": 0.923, "PBEsol": 1.14, "RPBE": 0.916}, "Ehrlich–Schwoebel barrier, by a hop": {"r²SCAN+rVV10": 0.782, "PBEsol": 0.952, "RPBE": 0.732}, "barrier for descending by exchange": {"r²SCAN+rVV10": 0.089, "PBEsol": 0.099, "RPBE": 0.096}, "Ehrlich–Schwoebel barrier, by exchange": {"r²SCAN+rVV10": -0.053, "PBEsol": -0.089, "RPBE": -0.088}, "energy at the step's foot, from the terrace": {"r²SCAN+rVV10": -1.164, "RPBE": -0.945}, "adsorption energy at the step's foot": {"r²SCAN+rVV10": -4.743, "PBEsol": -5.5, "RPBE": -4.054}, "adsorption energy in the rearranged structure": {"r²SCAN+rVV10": -5.201}}, "agreement_between_methods": ["The barrier for hopping along the step's foot spans 0.048 eV among these 3 methods, or 10% of their mean size.", "The adsorption energy at the step's foot spans 1.446 eV among these 3 methods, or 30% of their mean size.", "Of descent by a hop and descent by exchange, descent by exchange is lower in r²SCAN+rVV10, PBEsol and RPBE.", "They agree on the sign of each energy that more than one of them gives."], "rates_per_second": {"about": "At 25, 100, 250 and 400 °C, for crossing one copy of that saddle from the site that its barrier counts from, by transition-state theory with no tunnelling or recrossing. Every method takes r²SCAN+rVV10's prefactors, which treat the adatom alone, on a held slab, as a quantum harmonic oscillator. The prefactors haven't been checked against measurements, and an error of 0.1 eV in a barrier changes a rate 49-fold at 25 °C and 5.6-fold at 400 °C.", "hopping on the terrace": {"prefactor": "2.2e12, 2.2e12, 2.2e12, 2.2e12 (from vibrations of 1.6, 3.4 and 5.5 THz at the site, and 3.0 and 4.7 THz across the saddle)", "note": "The barrier is under 3 kT from 25 °C in r²SCAN+rVV10, and from 100 °C in RPBE, and from 250 °C in PBEsol. The motion is then no longer by separate hops, and the rate is only a scale.", "r²SCAN+rVV10": "1.6e11, 2.7e11, 4.9e11, 6.9e11", "PBEsol": "4.9e10, 1.0e11, 2.5e11, 4.0e11", "RPBE": "6.1e10, 1.3e11, 2.8e11, 4.5e11", "fastest_over_slowest": "3.3, 2.6, 2, 1.7"}, "hopping along the step's foot": {"prefactor": "3.5e12, 3.5e12, 3.5e12, 3.5e12 (from vibrations of 3.4, 4.2 and 5.0 THz at the site, and 3.8 and 5.4 THz across the saddle)", "r²SCAN+rVV10": "9.5e3, 5.0e5, 4.6e7, 5.6e8", "PBEsol": "7.5e3, 4.1e5, 4.0e7, 5.1e8", "RPBE": "4.9e4, 1.8e6, 1.2e8, 1.2e9", "fastest_over_slowest": "6.5, 4.4, 2.9, 2.3"}, "descending by a hop": {"prefactor": "2.7e12, 2.7e12, 2.7e12, 2.7e12 (from vibrations of 2.1, 3.8 and 5.4 THz at the site, and 3.3 and 4.9 THz across the saddle)", "r²SCAN+rVV10": "6.8e-4, 9.3e-1, 3.5e3, 3.3e5", "PBEsol": "1.5e-7, 1.1e-3, 2.8e1, 7.9e3", "RPBE": "8.9e-4, 1.2e0, 4.0e3, 3.7e5", "fastest_over_slowest": "6.1e3, 1.1e3, 1.4e2, 48"}, "descending by exchange": {"prefactor": "2.2e12, 2.2e12, 2.2e12, 2.2e12 (assumed to be that for hopping on the terrace, so these rates may be tenfold off or more)", "note": "The barrier is under 3 kT from 100 °C in r²SCAN+rVV10 and RPBE, and from 250 °C in PBEsol. The motion is then no longer by separate hops, and the rate is only a scale.", "r²SCAN+rVV10": "6.9e10, 1.4e11, 3.0e11, 4.7e11", "PBEsol": "4.7e10, 1.0e11, 2.4e11, 4.0e11", "RPBE": "5.2e10, 1.1e11, 2.6e11, 4.2e11", "fastest_over_slowest": "1.5, 1.4, 1.2, 1.2"}}, "sites_and_saddles_in_r²SCAN+rVV10": {"terrace site": {"nearest_neighbours_A": "2 Cu at 2.34, 1 Cu at 2.56, 1 Cu at 2.71", "distance_beyond_the_edge's_row_A": -4.15, "height_over_the_edge's_row_A": 1.85, "most_displaced_atom_of_the_slab": "Cu, by 0.18 Å", "adatom's_Bader_charge_e": -0.21, "adatom's_Hirshfeld_moment_muB": 0.62, "cell's_moment_muB": 0.59, "change_in_the_work_function_eV": -0.24, "atoms_around_the_adatom_A": "Rh 0.00 0.00 0.00; Cu 1.39 -0.24 -1.87; Cu -1.39 -0.24 -1.87; Cu 0.00 -2.24 -1.23; Cu 0.00 1.82 -2.01; Cu -2.52 -2.33 -1.31; Cu 2.53 -2.33 -1.31; Cu -2.53 1.90 -2.17; Cu 2.53 1.90 -2.17; Cu 0.00 0.07 -3.92"}, "saddle on the terrace": {"energy_over_the_terrace_site_eV": 0.067, "nearest_neighbours_A": "1 Cu at 2.36, 1 Cu at 2.37, 1 Cu at 2.47", "distance_beyond_the_edge's_row_A": 5.09, "height_over_the_edge's_row_A": -0.16, "most_displaced_atom_of_the_slab": "Cu, by 0.13 Å", "adatom's_Bader_charge_e": -0.16, "adatom's_Hirshfeld_moment_muB": 0.99, "cell's_moment_muB": 0.92, "change_in_the_work_function_eV": -0.25, "adatom's_rough_share_of_the_motion_along_the_path": 0.75, "atoms_around_the_adatom_A": "Rh 0.00 0.00 0.00; Cu -1.07 -1.25 -1.69; Cu 0.30 1.02 -2.12; Cu 1.52 -1.15 -1.57; Cu -2.20 0.93 -1.94; Cu 0.25 -3.25 -1.15; Cu 2.79 0.96 -2.01; Cu 0.26 -0.86 -3.78; Cu -0.99 3.09 -2.42; Cu -3.54 -1.18 -1.63; Cu -2.28 -3.31 -1.20"}, "site at the brink": {"energy_over_the_terrace_site_eV": -0.075, "nearest_neighbours_A": "2 Cu at 2.34, 1 Cu at 2.54, 1 Cu at 2.61", "distance_beyond_the_edge's_row_A": -0.96, "height_over_the_edge's_row_A": 1.74, "most_displaced_atom_of_the_slab": "Cu, by 0.37 Å", "adatom's_Bader_charge_e": -0.27, "adatom's_Hirshfeld_moment_muB": 0.36, "cell's_moment_muB": 0.33, "change_in_the_work_function_eV": -0.21, "atoms_around_the_adatom_A": "Rh 0.00 0.00 0.00; Cu 0.62 -1.63 -1.56; Cu -0.83 0.94 -1.97; Cu 1.67 0.75 -1.76; Cu -1.88 -1.17 -1.38; Cu 3.05 -1.29 -1.48; Cu 0.49 2.93 -2.28; Cu -0.74 -1.09 -3.57; Cu -3.30 0.83 -1.86; Cu 1.76 -1.10 -3.59; Cu 0.50 1.07 -4.01"}, "saddle of the descent by a hop": {"energy_over_the_terrace_site_eV": 0.849, "nearest_neighbours_A": "2 Cu at 2.34", "distance_beyond_the_edge's_row_A": 1.0, "height_over_the_edge's_row_A": 1.63, "most_displaced_atom_of_the_slab": "Cu, by 0.09 Å", "adatom's_Bader_charge_e": -0.07, "adatom's_Hirshfeld_moment_muB": 1.3, "cell's_moment_muB": 1.3, "change_in_the_work_function_eV": -0.27, "adatom's_rough_share_of_the_motion_along_the_path": 0.94, "atoms_around_the_adatom_A": "Rh 0.00 0.00 0.00; Cu -1.35 0.65 -1.80; Cu 1.35 0.65 -1.80; Cu 0.00 2.71 -2.09; Cu -1.26 -1.29 -3.35; Cu 1.26 -1.29 -3.35; Cu 0.00 0.85 -3.86"}, "saddle of the descent by exchange": {"energy_over_the_terrace_site_eV": 0.014, "nearest_neighbours_A": "1 Cu at 2.33, 1 Cu at 2.40, 1 Cu at 2.42, 1 Cu at 2.65", "distance_beyond_the_edge's_row_A": -0.7, "height_over_the_edge's_row_A": 1.44, "most_displaced_atom_of_the_slab": "Cu, by 1.02 Å, with its neighbours 1 Cu at 2.22, 1 Rh at 2.33, 1 Cu at 2.42, 1 Cu at 2.55 Å", "adatom's_Bader_charge_e": -0.29, "adatom's_Hirshfeld_moment_muB": 0.0, "change_in_the_work_function_eV": -0.16, "adatom's_rough_share_of_the_motion_along_the_path": 0.2, "atoms_around_the_adatom_A": "Rh 0.00 0.00 0.00; Cu 0.33 -1.95 -1.23; Cu -1.21 1.24 -1.66; Cu 1.32 1.22 -1.63; Cu -2.21 -0.90 -1.15; Cu 2.49 -0.85 -1.14; Cu -1.16 -0.79 -3.30; Cu 1.29 -0.78 -3.29; Cu 0.05 3.28 -2.05; Cu 0.06 1.39 -3.77; Cu -3.70 1.12 -1.61"}, "site at the step's foot": {"energy_over_the_terrace_site_eV": -1.164, "nearest_neighbours_A": "2 Cu at 2.44, 2 Cu at 2.47, 1 Cu at 2.50", "distance_beyond_the_edge's_row_A": 2.16, "height_over_the_edge's_row_A": -0.01, "most_displaced_atom_of_the_slab": "Cu, by 0.08 Å", "adatom's_Bader_charge_e": -0.29, "adatom's_Hirshfeld_moment_muB": 0.0, "change_in_the_work_function_eV": -0.06, "atoms_around_the_adatom_A": "Rh 0.00 0.00 0.00; Cu -1.32 0.18 -2.05; Cu 1.32 0.18 -2.05; Cu -1.29 2.07 -0.38; Cu 1.29 2.07 -0.38; Cu 0.00 -1.94 -1.58; Cu 0.00 2.31 -2.48; Cu -2.51 -1.95 -1.58; Cu 2.51 -1.95 -1.58"}, "saddle along the step's foot": {"energy_over_the_terrace_site_eV": -0.657, "nearest_neighbours_A": "1 Cu at 2.34, 1 Cu at 2.47, 2 Cu at 2.51", "distance_beyond_the_edge's_row_A": 2.57, "height_over_the_edge's_row_A": -0.08, "most_displaced_atom_of_the_slab": "Cu, by 0.25 Å", "adatom's_Bader_charge_e": -0.25, "adatom's_Hirshfeld_moment_muB": 0.0, "change_in_the_work_function_eV": -0.08, "adatom's_rough_share_of_the_motion_along_the_path": 0.81, "atoms_around_the_adatom_A": "Rh 0.00 0.00 0.00; Cu 0.00 0.64 -2.25; Cu 0.00 2.43 -0.44; Cu 1.26 -1.53 -1.55; Cu -1.26 -1.53 -1.55; Cu 2.49 0.58 -1.94; Cu -2.49 0.58 -1.94; Cu 2.50 2.49 -0.39; Cu -2.50 2.49 -0.39; Cu 0.00 -3.66 -1.18; Cu 1.27 2.75 -2.51; Cu -1.27 2.75 -2.51; Cu 0.00 -1.23 -3.79"}, "rearranged structure": {"energy_over_the_terrace_site_eV": -1.622, "nearest_neighbours_A": "1 Cu at 2.50, 1 Cu at 2.51, 2 Cu at 2.52, 1 Cu at 2.53, 2 Cu at 2.54, 1 Cu at 2.56", "distance_beyond_the_edge's_row_A": 0.08, "height_over_the_edge's_row_A": 0.07, "most_displaced_atom_of_the_slab": "Cu, by 2.57 Å, with its neighbours 1 Cu at 2.37, 1 Cu at 2.42, 1 Cu at 2.45, 1 Cu at 2.49, 1 Rh at 2.50 Å", "adatom's_Bader_charge_e": -0.38, "adatom's_Hirshfeld_moment_muB": 0.0, "change_in_the_work_function_eV": -0.03, "atoms_around_the_adatom_A": "Rh 0.00 0.00 0.00; Cu 1.31 -2.11 0.30; Cu 1.27 0.27 -2.15; Cu -1.26 0.27 -2.16; Cu 1.27 2.14 -0.41; Cu -2.53 0.07 -0.06; Cu -1.26 2.17 -0.41; Cu -0.02 -1.89 -1.70; Cu 2.56 0.02 -0.03; Cu 0.01 2.42 -2.56; Cu -2.52 -1.87 -1.64; Cu 2.57 -1.88 -1.70"}}, "clean_surface": {"work_function_eV": {"r²SCAN+rVV10": 4.75, "PBEsol": 4.77, "RPBE": 4.43}}, "free_atom": {"moment_muB": {"r²SCAN+rVV10": 3.0, "PBEsol": 3.0, "RPBE": 3.0}}, "notes_on_the_results": {"doubts": ["The search met a structure in which the atom has gone beneath the surface, or displaced or reacted with its atoms, and which is 0.46 eV lower in r²SCAN+rVV10. So any barriers are those of a metastable adatom. In r²SCAN+rVV10 that structure is the exchange's end."]}, "run_times": ["r²SCAN+rVV10 relaxation of a bulk metal in the DFT code (1 atoms): 8 s on 8 vCPUs (AMD EPYC).", "r²SCAN+rVV10 relaxation of a clean slab (80 atoms): 405 s on 16 vCPUs (AMD EPYC).", "search for sites and paths on the learned potential PET-MAD-S v1.6.0 (81 atoms): 304 s on 8 vCPUs (Intel Xeon).", "r²SCAN+rVV10 single points that steer the search in the DFT code, 9 runs (81 atoms): 266 to 470 s each on 16 vCPUs (AMD EPYC, Intel Xeon).", "search for sites and paths on the learned potential PET-MAD-S v1.6.0, corrected to the DFT points so far, 4 runs (81 atoms): 330 to 786 s each on 8 vCPUs (AMD EPYC).", "r²SCAN+rVV10 points that settle a minimum, and its search for lower states, in the DFT code, 4 runs (81 atoms): 614 to 905 s each on 16 vCPUs (AMD EPYC, Intel Xeon, Intel Xeon 6975P-C).", "r²SCAN+rVV10 points that settle a saddle, and its search for lower states, in the DFT code, 5 runs (81 atoms): 1,281 to 3,023 s each on 16 vCPUs (AMD EPYC, Intel Xeon).", "r²SCAN+rVV10 single point of a clean slab, with the search for lower states, in the DFT code (80 atoms): 380 s on 16 vCPUs (AMD EPYC).", "r²SCAN+rVV10 states of a free atom in the DFT code (1 atoms): 35 s on 8 vCPUs (AMD EPYC).", "r²SCAN+rVV10 single points for the adatom's vibrations in the DFT code, 6 runs (81 atoms): 212 to 1,920 s each on 16 vCPUs (AMD EPYC, AMD EPYC 9755, Intel Xeon, Intel Xeon 6975P-C).", "PBEsol relaxation of a bulk metal in the DFT code (1 atoms): 7 s on 8 vCPUs (AMD EPYC).", "PBEsol relaxation of a clean slab, 2 runs (80 atoms): 28 to 211 s each on 16 vCPUs (AMD EPYC).", "PBEsol single point of a clean slab, with the search for lower states, in the DFT code (80 atoms): 246 s on 16 vCPUs (AMD EPYC).", "PBEsol states of a free atom in the DFT code (1 atoms): 15 s on 8 vCPUs (AMD EPYC).", "PBEsol points that settle a minimum, and its search for lower states, in the DFT code, 3 runs (81 atoms): 454 to 671 s each on 16 vCPUs (Intel Xeon, Intel Xeon 6975P-C).", "PBEsol points that settle a saddle, and its search for lower states, in the DFT code, 4 runs (81 atoms): 498 to 990 s each on 16 vCPUs (Intel Xeon).", "RPBE relaxation of a bulk metal in the DFT code (1 atoms): 6 s on 8 vCPUs (AMD EPYC).", "RPBE relaxation of a clean slab, 2 runs (80 atoms): 34 to 251 s each on 16 vCPUs (AMD EPYC).", "RPBE single point of a clean slab, with the search for lower states, in the DFT code (80 atoms): 239 s on 16 vCPUs (AMD EPYC).", "RPBE states of a free atom in the DFT code (1 atoms): 13 s on 8 vCPUs (AMD EPYC).", "RPBE points that settle a minimum, and its search for lower states, in the DFT code, 3 runs (81 atoms): 581 to 1,429 s each on 16 vCPUs (Intel Xeon).", "RPBE points that settle a saddle, and its search for lower states, in the DFT code, 4 runs (81 atoms): 790 to 2,153 s each on 16 vCPUs (Intel Xeon, Intel Xeon Platinum 8259CL)."]}